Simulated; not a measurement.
{"formula": "K2AcRu2O7", "space_group": "I4/mmm", "property": "magnetic ground state among collinear orders", "method": {"name": "r²SCAN", "program": "dft", "known_error": "On oxides and halides that come out as metals without a U in our tests, it told rightly whether a magnet has a net moment or is an antiferromagnet in 25 of 44, and gave moments to 32 of 38 that have no magnetic order."}, "notes": ["The moments are spins alone, and a site's is that within a sphere whose radius is about 0.4 of its atom's shortest bond. That holds only a third to three quarters of a 4d or 5d ion's spin.", "A label such as O2 counts that element's sites, in the structure's order.", "The values with spin–orbit coupling rest on a further run, with no atom moved and the spins started along c. All the others leave it out.", "Without a U, r²SCAN can turn an insulating oxide or halide with moments into a metal.", "The magnetic orders were compared without spin–orbit coupling, which is strong on Ru, and can change which is lowest.", "r²SCAN can give a metal moments that are too large, or that the real one lacks, and can choose the wrong order."], "caution": "Some of these results are doubtful; see the notes after them.", "structure": {"cell": {"a": 3.975, "c": 21.218}, "sites": [["K", "4e", 0, 0, 0.1878], ["Ac", "2a", 0, 0, 0], ["Ru", "4e", 0, 0, 0.4015], ["O", "2b", 0, 0, 0.5], ["O", "4e", 0, 0, 0.3159], ["O", "8g", 0, 0.5, 0.0862]], "relaxed_in": "r²SCAN", "starting_structure": "a calculated one from the Alexandria database"}, "values": {"magnetic_order": "antiferromagnetic", "kind_of_order_is_decided_in_this_method": true, "net_moment_μB_per_formula_unit": 0.0, "site_moments_μB": {"Ru": [1.18, -1.18], "O2": [0.38, -0.38], "O3": [0.11, -0.11]}, "with_spin_orbit": {"sizes_of_spin_moments_μB": {"Ru": 1.17, "O": {"from": 0.0, "to": 0.38}}}, "without_it_on_the_same_k_points": {"sizes_of_spin_moments_μB": {"Ru": 1.17, "O": {"from": 0.0, "to": 0.38}}}, "list_of_orders": [{"order": "the ground state's order (spins opposed in none of the Ru–Ru pairs at 3.97 Å, all at 4.22 Å and all at 7.02 Å)", "energy_meV_per_magnetic_atom": -19.6}, {"order": "spins opposed in none of the Ru–Ru pairs at 3.97 Å, all at 4.22 Å and half at 7.02 Å", "energy_meV_per_magnetic_atom": -19.1}, {"order": "spins opposed in none of the Ru–Ru pairs at 3.97 Å, none at 4.22 Å and half at 7.02 Å", "energy_meV_per_magnetic_atom": -0.5}, {"order": "parallel spins", "energy_meV_per_magnetic_atom": 0}, {"order": "spins opposed in all of the Ru–Ru pairs at 3.97 Å, all at 4.22 Å and 3/4 at 7.02 Å", "energy_meV_per_magnetic_atom": 111}]}, "ground_state": {"method": "r²SCAN", "program": "dft", "energy_above_hull_meV_per_atom": 0}, "notes_on_the_results": {"notes": ["By their coarse meshes of k-points, the list's energies can be several meV off.", "Spins are parallel out to 3.97 Å, and opposed in all of the Ru–Ru pairs at 4.18 Å and in none at 5.62 Å. The spins form alternating (001) layers, 4.2 to 6.4 Å apart. The pairs that O bridges at over 140° are Ru–O–Ru at 3.97 Å (165°), all parallel; and Ru–O–Ru at 4.18 Å (180°), all opposed.", "This is the lowest state found from nine collinear starts. The list's distances and energies, per Ru, are from rougher runs with fewer k-points, on the structure relaxed from parallel spins. With the two compared states relaxed and with the full k-points, this state lies 22 meV per Ru below parallel spins. The list leaves out further states, from +31 up."]}}